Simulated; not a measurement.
{"formula": "Ba4Bi3", "space_group": "I-43d", "property": "Bader charges", "method": {"name": "r²SCAN+rVV10, with Bader's analysis of the density", "program": "our DFT code", "known_error": "In our tests on over 100 crystals, our DFT code's and VASP's mean charges of an element differed by 0.01 e in the median, and by about 0.3 e at most, in perchlorates, where our DFT code's match a calculation with all the electrons."}, "notes": ["A Bader charge is not an oxidation state: in a salt it's usually smaller, and in an alloy it also counts how the atoms share the space.", "Our own script averages the atoms' charges, and gives any maximum of the density on a bond between two like atoms of a non-metal or metalloid to those atoms.", "Electrons between the atoms, as in an electride, count as an atom's unless the density has a maximum there.", "The values leave out spin–orbit coupling.", "The remaining notes are on the crystal's structure and ground state.", "A real form can lie above another if it is made at high pressure or temperature. DFT can also misrank two forms, as r²SCAN puts rutile above anatase, and hcp Co above bcc."], "caution": "The crystal's structure or ground state is in some doubt; see the notes after the results.", "values": {"mean_charges_e": {"Ba": 1.23, "Bi": -1.65}, "mean_basin_volumes_Å3": {"Ba": 31.3, "Bi": 57.3}}, "structure": {"cell": {"a": 10.593}, "sites": [["Ba", "16c", 0.0734, 0.0734, 0.0734], ["Bi", "12a", 0.375, 0, 0.25]], "relaxed_in": "r²SCAN+rVV10", "starting_structure": "a measured one from the Crystallography Open Database"}, "ground_state": {"method": "r²SCAN+rVV10", "program": "our DFT code", "energy_above_hull_meV_per_atom": 22, "magnetic_order": "none"}, "notes_on_the_results": {"notes": ["The remaining notes are on the crystal's structure and ground state.", "The crystal lies 22 meV per atom above another structure of this formula, one built by analogy with a form of Ba₄P₃, in space group Pbam.", "Spin–orbit coupling takes the ground state's density of states at the Fermi level from 1.05 to 0.56 per eV per atom. So large a change may come from a sharp peak, and is then unreliable."]}, "run_times": {"this_property": ["Our DFT code, r²SCAN+rVV10 single point with Bader charges (14 atoms, 6×6×6 k-mesh): 17 s on 16 vCPUs (AMD EPYC)."]}}